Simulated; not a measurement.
{"property": "capture of carriers at a defect's level", "host": "monoclinic HfO₂", "formula": "HfO2", "space_group": "P2_1/c", "defect": "Au on a site of Hf", "symbol": "Au_Hf", "level": "(-3/-4)", "series": ["Capture at the levels of Au_Hf in monoclinic HfO₂", "Capture at the (-3/-4) level of Au_Hf in monoclinic HfO₂, alone and with a neighbouring defect", "Capture at the (-3/-4) level of defects on a site of Hf in monoclinic HfO₂", "Capture at the (-3/-4) level of Au on a cation's site, in several hosts"], "method": "Every value is calculated by DFT, and not measured, in our plane-wave PAW DFT code. Each is under its method's name: the screened hybrid HSE06; DD-r²SCAN, which is r²SCAN with a share of 1/ε∞ = 0.22 of unscreened exact exchange; the middle-range hybrid HISS; or plain r²SCAN, whose gap is too narrow. The cell has 144 sites, on r²SCAN's lattice, with one mean-value k-point and smooth cutoffs centred on 510 eV (HSE06 and HISS) and 540 eV (DD-r²SCAN and r²SCAN). Each charge's start came from a search of many sites, shapes and spins in r²SCAN and HSE06. HSE06 relaxed those starts. To find two states that a downhill path joins, one charge's structure is then given the other charge and relaxed. Each method relaxed both states at those spins, and followed each along the line through the minima, with closed shells kept unpolarised. Lower electronic states were searched for at both minima's structures, and not at the other points. The points take a looser SCF tolerance than the default, which moved a test's energy by under 0.2 meV. Where the carrier leaves its orbital on the defect, the difference of the two curves is extended as a straight line. Levels have Kumagai and Oba's correction (Phys. Rev. B 89, 195205), and count from that method's own band edges. The ions beyond the cell are added, as a second vibration that a point charge displaces, to the relaxation energies, Huang–Rhys factors, light, barriers and cross-sections. Cross-sections follow Alkauskas, Yan and Van de Walle (Phys. Rev. B 90, 075202), on each method's anharmonic curves. All take HSE06's electron–phonon coupling with the bands within 26 meV of the edge, uncorrected for the cell's charge, and a point charge's Sommerfeld factor at HSE06's harmonic mean mass. That analysis is by our own code. There is no spin–orbit coupling, dispersion term, vibrational entropy or narrowing of the gap by vibrations.", "lab_check": {"result": "This kind missed most of the marks that were set before it was compared with measurements. Only its levels passed. The figures are HSE06's, mostly for Si, Ge and GaN, and no gate oxide or silicon nitride was checked.", "levels": "Passed in HSE06 and DD-r²SCAN, and missed in the other two. 55 of 57 were found, and missed by 0.13 eV on average (10% of the gap), and by up to 0.67. DD-r²SCAN's missed by 0.13, HISS's by 0.18 and r²SCAN's by 0.28. Differences within a host missed by 0.14 eV, which is 90% of their mean size, though those over 0.2 eV had the right sign in 93% of pairs. The only three in oxides (Ga₂O₃ and ZnO) were all about 0.4 eV too shallow (34 to 71% of their depth). HSE06's gaps of GaN and AlN are 8% too narrow, and the other hybrids' 5 to 16% too wide. Oxides' gaps may be further off.", "relaxation_energies": "Missed. 20 were too large by 0.17 eV on average (53% of the measured mean), as an offset and not a factor, and the other hybrids' were larger still. In GaN about 0.07 eV of that comes from how the measured ones are defined. Changes within a host were good to 28%, and those over 0.1 eV had the right sign in 96% of pairs. Ten phonon energies were 37% too low, largely as they leave out the ions beyond the cell.", "light": "Missed. All 16 energies were too low, by 0.45 eV on average (17%; DD-r²SCAN's missed by 12% and HISS's by 11%) and by up to 1.3 in ZnO, though changes over 0.2 eV within a host all had the right sign. Ten widths in GaN were within 11% on average, but their order was unreliable.", "cross_sections": "Missed badly. 30 of 44 got a value. The 16 that release under three times their relaxation energy were off by a median factor of 10, and by up to 10⁵. The other 14 were off by a median factor of about 6,000, and by up to 10¹⁰ or more, nearly all too low, as were all 7 at attractive centres.", "barriers": "Missed. The cross-sections' own had a value for only 11, which missed by 0.02 eV on average, or as much as their size. Of the 16 classical barriers on the curves, 8 were under 0.1 eV, and the rest were 0.12 to 2.3 eV. So a high barrier or a small cross-section here doesn't show that the real capture is slow."}, "known_error": "A random sample, of 69 levels of 25 defects, was repeated in HSE06 in a cell about twice as large, at one k-point. In gaps over 2 eV the levels moved by 0.3% of the gap on average, the relaxation energies by 1.5% of their mean and the barriers by 5% of theirs. In narrower gaps those were 1.3%, 7% and 27%, the last mostly in a few cases. Cross-sections typically moved under twofold, but at worst by over 10⁵ (in Ge). By the later, fuller set of those repeats, about one in nine distances between the minima, and one in seven Huang–Rhys factors, moved by 10% or more. Searching 26 crossings in all coordinates changed their barriers by about 20% of their mean, and lowered 5 by over 0.1 eV. In a small cell, VASP's HSE06 repeated 172 sums of the two relaxation energies to 0.3% of their mean in the wider gaps, and to 0.5% in the narrower. In one more it ended in another electronic state, and was 55% higher. A barrier that rests on an extended curve is rough. Searching 47 defects again, with three times the random moves, found a state that was over 0.1 eV lower at 5 of their 154 stable charges (3%), all in oxides.", "definitions": "Q is the mass-weighted distance along the straight line from the higher charge's minimum (x = 0) to the lower's (x = 1). A charge's relaxation energy is its energy at the other's structure above its own minimum. Its phonon energy is from the cell's curvature along Q about that minimum, and its Huang–Rhys factor counts the phonons in its relaxation. A barrier on the curves is the least classical energy at which the two states meet, with the carrier at its band's edge. Tunnelling or a crossing off the line can make a real activation energy far lower, and a repulsive centre's field adds to it. Marcus's is (released − λ)²/4λ, for the mean relaxation energy λ, where the two are within twofold. A capture is inverted if it releases more than the final charge's relaxation energy. Light's energies are vertical ones, between the level and that band's edge. They're given where they lie in the gap and both charges keep the carrier on the defect, and don't show that it glows. A width is at half height, for a Gaussian. It takes one vibration along the line for all those in the cell, and so is narrower than they would give wherever soft and stiff ones both take part. A cross-section is for direct capture by many phonons alone, into one final structure, and is the coefficient over √(3kT/m), with the density-of-states mass. It leaves out capture through excited or hydrogen-like states, other vibrations, Auger capture and light, so a real one can be far larger. The carrier is taken to be in its band, though many oxides trap holes by themselves. A host's atom between the sites, with an empty site beside it, has sometimes just swung aside by about 1 Å, with its bonds whole. A small v is a vacancy.", "notes_with_values_in_HSE06_unless_they_name_another_method": ["In this host HSE06 traps a hole with no defect, about 0.11 eV from its band's edge. So a defect binds one only by as much as its level is deeper than that.", "Some of these results are doubtful; see the notes after them."], "band_gap_eV": {"HSE06": 5.72, "DD-r²SCAN": 6.58, "HISS": 6.58, "r²SCAN": 4.59}, "level_above_valence_band_eV": {"HSE06": 5.49, "DD-r²SCAN": 5.95, "HISS": 6.28, "r²SCAN": 4.57}, "distance_between_the_minima_u½Å": {"HSE06": 6.88, "DD-r²SCAN": 6.99, "HISS": 7.09, "r²SCAN": 6.89}, "longest_move_of_an_atom_Å": {"HSE06": 0.52, "DD-r²SCAN": 0.55, "HISS": 0.56, "r²SCAN": 0.52}, "part_of_each_relaxation_energy_from_ions_beyond_the_cell_eV": 0.28, "states": [{"charge": -3, "net_spin_μB": 0, "structure_in_HSE06": "One Au lies between the sites, with 2 O at 1.98 to 2.00 Å and 1 Hf at 2.82 Å. A 7-fold site of Hf is empty, 1.20 Å from the Au.", "relaxation_energy_eV": {"HSE06": 1.94, "DD-r²SCAN": 2.05, "HISS": 2.11, "r²SCAN": 1.88}, "phonon_energy_meV": {"HSE06": 20, "DD-r²SCAN": 21, "HISS": 21, "r²SCAN": 20}, "Huang_Rhys_factor": {"HSE06": 85.0, "DD-r²SCAN": 88.0, "HISS": 91.0, "r²SCAN": 82.0}}, {"charge": -4, "net_spin_μB": 1, "structure_in_HSE06": "One Au lies between the sites, with 4 O at 2.15 to 2.75 Å and 2 Hf at 2.76 to 2.83 Å. A 7-fold site of Hf is empty, 2.85 Å from the O and 1.44 Å from the Au. A 3-fold site of O is empty, 1.38 Å from the O and 1.15 Å from the Au. The two empty sites are 2.05 Å apart. Those two atoms are 2.42 Å apart.", "relaxation_is_a_rough_one_from_an_extended_curve_in": "HSE06, DD-r²SCAN, HISS and r²SCAN", "relaxation_energy_eV": {"HSE06": 1.5, "DD-r²SCAN": 1.38, "HISS": 1.33, "r²SCAN": 1.41}, "phonon_energy_meV": {"HSE06": 18, "DD-r²SCAN": 18, "HISS": 19, "r²SCAN": 17}, "Huang_Rhys_factor": {"HSE06": 73.0, "DD-r²SCAN": 63.0, "HISS": 60.0, "r²SCAN": 69.0}}], "electron_capture": {"reaction": "Au_Hf(-3) + e⁻ → Au_Hf(-4)", "centre": "repulsive", "energy_released_eV": {"HSE06": 0.23, "DD-r²SCAN": 0.63, "HISS": 0.3, "r²SCAN": 0.02}, "barrier_rests_on_an_extended_curve_in": "HSE06", "Marcus's_barrier_eV": {"HSE06": 0.32, "DD-r²SCAN": 0.17, "HISS": 0.29, "r²SCAN": 0.4}, "absorbed_light_that_frees_the_carrier_eV": {"HSE06": 2.18, "DD-r²SCAN": 2.68, "HISS": 2.41, "r²SCAN": 1.9}, "doubts_on_the_cross_section": "A point charge overstates the repulsion of so heavy or weakly screened a carrier.", "direct_multiphonon_cross_section_at_300_K_cm²": {"HSE06": "under 1e-24", "DD-r²SCAN": 1.4e-22, "HISS": "under 1e-24", "r²SCAN": "under 1e-24"}, "in_HSE06": {"coupling_eV_per_u½Å": 0.016, "coupling_taken_at": "Au_Hf(-4)", "Sommerfeld_factor_at_300_K": 4.6e-06}}, "hole_capture": {"reaction": "Au_Hf(-4) + h⁺ → Au_Hf(-3)", "centre": "attractive", "energy_released_eV": {"HSE06": 5.49, "DD-r²SCAN": 5.95, "HISS": 6.28, "r²SCAN": 4.57}, "barrier_on_the_curves_eV": {"HSE06": "over 2.5", "DD-r²SCAN": "over 2.5", "HISS": "over 2.5"}, "Marcus's_barrier_eV": {"HSE06": 2.06, "DD-r²SCAN": "over 2.5", "HISS": "over 2.5", "r²SCAN": 1.3}, "emitted_light_eV": {"HSE06": 3.54, "DD-r²SCAN": 3.9, "HISS": 4.17, "r²SCAN": 2.69}, "its_width_at_0_K_eV": {"HSE06": 0.5, "DD-r²SCAN": 0.5, "HISS": 0.51, "r²SCAN": 0.48}, "doubts_on_the_cross_section": "An attractive centre often captures much faster through its hydrogen-like states.", "direct_multiphonon_cross_section_at_300_K_cm²": {"HSE06": "under 1e-24", "DD-r²SCAN": "under 1e-24", "HISS": "under 1e-24", "r²SCAN": "under 1e-24"}, "in_HSE06": {"coupling_eV_per_u½Å": 0.019, "coupling_taken_at": "Au_Hf(-4)", "Sommerfeld_factor_at_300_K": 60.0}}, "agreement_between_methods": {"the_level_lies": {"in the gap's upper half": "HSE06, DD-r²SCAN, HISS and r²SCAN"}, "the_lower_barrier_on_the_curves_is": {"the electron's": "HSE06, DD-r²SCAN, HISS and r²SCAN"}, "the_electron's_capture_is": {"not inverted": "HSE06, DD-r²SCAN, HISS and r²SCAN"}, "the_hole's_capture_is": {"inverted": "HSE06, DD-r²SCAN, HISS and r²SCAN"}, "range_of_λ_among_the_hybrids_as_percent_of_its_mean": 0}, "atoms_in_HSE06": {"orbital_that_takes_the_carrier": "By Löwdin's projections at x = 0.4 and one k-point, which can make like atoms differ, it has 22% on Au1 (mostly d), 19% on Hf2 (mostly d), 11% on Hf3 (mostly d), 10% on O2 (mostly p), 5% on Hf1 (mostly d) and 5% on O1 (mostly p), and 6% on the half of the atoms that is furthest from the defect.", "bonds_and_near_distances_that_change_most_Å_from_-3_to_-4": ["Hf5–O2 2.957 → 2.343", "O2–Au1 1.998 → 2.423", "Hf2–Au1 3.070 → 2.756", "O1–Au1 1.983 → 2.152", "Hf5–O10 2.155 → 2.323", "Hf5–O9 2.309 → 2.458"], "columns": "atom | place at x = 0, in Å from the defect's middle | move to x = 1, in Å | moments at x = 0 and 1, in μB | Bader charges likewise", "nearest_atoms": ["Au1 | 0.57 0.07 -0.16 | 0.14 0.20 -0.18 | 0.00 0.31 | 0.44 -0.01", "O1 | 0.50 -1.87 -0.56 | 0.00 0.01 0.03 | 0.00 0.09 | -1.23 -1.24", "O2 | 0.96 1.74 0.87 | -0.03 0.34 0.40 | 0.00 0.17 | -1.21 -1.27", "O3 | -1.29 1.53 -1.39 | 0.01 0.00 0.00 | 0.00 0.01 | -1.36 -1.36", "O4 | -2.31 -1.30 1.29 | -0.04 -0.01 0.01 | 0.00 0.00 | -1.37 -1.37", "O5 | 0.18 -0.72 2.36 | 0.03 -0.09 -0.22 | 0.00 0.00 | -1.30 -1.29", "O6 | -1.83 1.62 1.44 | -0.01 -0.02 -0.01 | 0.00 0.00 | -1.34 -1.35", "O7 | -1.82 -1.24 -1.64 | -0.01 0.01 0.01 | 0.00 0.00 | -1.37 -1.37", "Hf1 | 1.78 0.41 2.37 | -0.04 -0.01 -0.07 | 0.00 0.04 | 2.72 2.69", "Hf2 | 2.32 2.60 -0.29 | -0.08 -0.02 0.05 | 0.00 0.12 | 2.73 2.64", "Hf3 | 2.74 0.37 -2.88 | -0.03 0.02 0.05 | 0.00 0.04 | 2.75 2.73", "O8 | 0.64 1.81 3.27 | -0.11 -0.31 0.23 | 0.00 0.01 | -1.34 -1.34", "Hf4 | 4.52 -0.07 0.17 | -0.03 0.01 -0.01 | 0.00 0.01 | 2.76 2.76", "Hf5 | -0.99 2.93 2.75 | 0.20 -0.11 -0.07 | 0.00 0.01 | 2.76 2.77", "O9 | -2.13 4.07 1.09 | -0.01 0.00 -0.05 | 0.00 0.00 | -1.41 -1.41", "O10 | -2.55 4.05 3.72 | 0.05 -0.04 -0.03 | 0.00 0.00 | -1.42 -1.42"]}, "curves_in_HSE06": {"columns": "x | Q in u½Å | the cell's energy in eV above its own minimum, of Au_Hf(-3) | of Au_Hf(-4). Brackets mark a point that the curve leaves out, as one charge's electrons are changing their state there or before it, and a dash one that wasn't obtained.", "points": ["-0.93 | -6.41 | 2.609 | (3.361)", "-0.70 | -4.84 | 1.417 | (2.185)", "-0.48 | -3.30 | 0.622 | (1.406)", "-0.26 | -1.78 | 0.170 | (0.968)", "0.00 | 0.00 | 0.000 | (0.804)", "0.20 | 1.38 | 0.087 | (0.681)", "0.40 | 2.75 | 0.324 | 0.461", "0.60 | 4.13 | 0.678 | 0.232", "0.80 | 5.50 | 1.126 | 0.064", "1.00 | 6.88 | 1.659 | 0.000", "1.30 | 8.96 | 2.655 | 0.180", "1.54 | 10.59 | 3.670 | 0.643", "1.76 | 12.13 | 4.930 | 1.454", "1.97 | 13.54 | 6.489 | 2.663"]}, "host_crystal": {"primitive_cell_Å": ["5.1136 0.0000 -0.0068", "0.0000 5.1816 0.0000", "-0.8647 0.0000 5.2237"], "supercell_matrix": [[-1, 2, -1], [1, 2, 1], [2, -1, -1]], "nearest_image_Å": 12.4, "means_over_directions_in_r²SCAN": {"optical_permittivity": 4.55, "static_permittivity": 17.6, "mean_longitudinal_optical_phonon_meV": 83}, "masses_of_one_band_and_valley_in_HSE06": {"electron": {"density_of_states": 1.6, "harmonic_mean": 1.3}, "hole": {"density_of_states": 3.1, "harmonic_mean": 2.7}}}, "notes_on_the_results": {"notes_with_values_in_HSE06_unless_they_name_another_method": ["In Au_Hf(-3), Au has left its site.", "In Au_Hf(-4), Au has left its site.", "Au_Hf(-4) is never the lowest charge (a negative U), by at least 0.63 eV: -3 and -5 are equal at 4.86 eV from the valence band's edge."]}, "run_times": ["HSE06 relaxation and search for lower electronic states in our DFT code, 3 runs (144 atoms): 29 to 33 s each on one H200.", "HSE06 in our DFT code: both charges' relaxations, the points of both curves, and the searches for lower electronic states (144 atoms): 240 s on one H200.", "HSE06 relaxation of the perfect supercell, and band edges in the primitive cell, in our DFT code (144 atoms): 19 s on one H200.", "HSE06 electron–phonon couplings with the band edges in our DFT code (144 atoms): 121 s on one H200.", "DD-r²SCAN in our DFT code: both charges' relaxations, the points of both curves, and the searches for lower electronic states (144 atoms): 303 s on one H200.", "DD-r²SCAN relaxation of the perfect supercell, and band edges in the primitive cell, in our DFT code (144 atoms): 17 s on one H200.", "HISS in our DFT code: both charges' relaxations, the points of both curves, and the searches for lower electronic states (144 atoms): 365 s on one H200.", "HISS relaxation of the perfect supercell, and band edges in the primitive cell, in our DFT code (144 atoms): 49 s on one H200.", "r²SCAN in our DFT code: both charges' relaxations, the points of both curves, and the searches for lower electronic states (144 atoms): 860 s on 32 vCPUs (AMD EPYC).", "r²SCAN relaxation of the perfect supercell, and band edges in the primitive cell, in our DFT code (144 atoms): 20 s on 32 vCPUs (AMD EPYC)."]}